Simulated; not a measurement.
{"formula": "KSrYWO6", "space_group": "F-43m", "property": "band gap", "method": {"name": "HSE06, without phonons or spin–orbit coupling, but for the values that name the coupling", "program": "dft", "known_error": "In our tests on 25 oxides of early transition metals to which it gave 2 to 4 eV, HSE06 missed the measured gap, mostly an edge of absorption, by 0.4 eV on average, and was usually too wide."}, "notes": ["HSE06's band edges were sought on its k-mesh, at points where the ground state's bands lie at or near their edges, and where its own levels pointed to a narrower gap. So a place that symmetry doesn't fix is usually taken from those bands, and is only rough.", "The change that spin–orbit coupling makes to the gap is from HSE06 made self-consistent with it.", "Coordinates of k are in the reciprocal axes of the conventional cell."], "values": {"band_gap_eV": 3.97, "gap_type": "indirect", "valence_top_at": "Γ", "conduction_bottom_at": "X", "least_direct_gap_eV": 4.01, "least_direct_gap_at": "near k = (0.5, 0, 0)", "band_gap_with_spin_orbit_eV": 3.9, "gap_type_with_spin_orbit": "direct, or nearly so", "least_direct_gap_with_spin_orbit_eV": 3.9}, "structure": {"cell": {"a": 8.275}, "sites": [["K", "4a", 0, 0, 0], ["Sr", "4b", 0.5, 0.5, 0.5], ["Y", "4c", 0.25, 0.25, 0.25], ["W", "4d", 0.75, 0.75, 0.75], ["O", "24g", 0.5182, 0.25, 0.25]], "relaxed_in": "r²SCAN", "starting_structure": "a calculated one from the Materials Project"}, "ground_state": {"method": "r²SCAN", "program": "dft", "energy_above_hull_meV_per_atom": 28, "band_gap_eV": 2.99, "band_gap_with_spin_orbit_eV": 2.91, "magnetic_order": "none"}, "run_times": {"this_property": ["HSE06 single point with band energies (10 atoms, 4×4×4 k-mesh, bands at 1 k-point): 18 s on 16 vCPUs (AMD EPYC).", "HSE06 single point with band energies (10 atoms, 3×3×3 k-mesh, bands at 2 k-points): 9 s on 16 vCPUs (Intel Xeon).", "HSE06+SOC single point with band energies (10 atoms, 3×3×3 k-mesh, bands at 2 k-points): 95 s on 16 vCPUs (Intel Xeon).", "Together these used 33 vCPU-minutes."]}}